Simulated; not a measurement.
{"formula": "In2CrF6", "space_group": "P-1", "property": "lattice thermal conductivity", "of": {"temperature_K": 600}, "method": {"name": "the phonons' Boltzmann equation with three-phonon, four-phonon and isotope scattering but none by spins, and wave-like tunnelling between branches, on forces from r²SCAN+U", "program": "The DFT code, phono3py 4.13 and FourPhonon 1.3, with our own scripts for the force constants", "known_error": "In our tests near 300 K, some in PBEsol, crystals that were too anharmonic for this method or had imaginary modes came out at 0.3 to 4 times the measured value."}, "notes": ["The crystal is taken as perfectly ordered, and any mixing of its elements on one kind of site, as in a solid solution, would usually lower the conductivity, and greatly if their masses differ widely.", "The forces are those of the antiferromagnetic state that was calculated, at 0 K. Heat that the spins carry is left out, and so is their scattering of phonons. That scattering would lower the lattice's part, above all where the spins are disordered. In our test at 300 K, MnF₂, MnO and MnTe, and NiO and Fe₂O₃ with a U, came out at 0.7 to 1.4 times their measured conductivities, but Cr₂O₃ at 3.4 times.", "An element's sites are numbered in the order in which the structure lists them.", "Wavevectors q are in the reciprocal axes of the conventional cell.", "The remaining notes are on the crystal's structure and ground state.", "In our tests on five chlorides and bromides, the gap in r²SCAN with a U was up to 1.5 eV too narrow. We have tested no fluoride, whose gap may be several eV too narrow.", "r²SCAN+U can choose the wrong magnetic order, or give one to a crystal that really has none."], "caution": "Some of these results are doubtful; see the notes after them.", "values": {"conductivity_W_per_m_K": null}, "structure": {"cell": {"a": 5.016, "b": 5.027, "c": 5.645, "alpha": 74.39, "beta": 66.84, "gamma": 85.98}, "sites": [["In", "2i", 0.3915, 0.4189, 0.3446], ["Cr", "1a", 0, 0, 0], ["F", "2i", 0.042, 0.7626, 0.338], ["F", "2i", 0.2482, 0.3769, 0.0551], ["F", "2i", 0.3924, 0.9431, 0.7628]], "relaxed_in": "r²SCAN+U (U = 1 eV on Cr)", "starting_structure": "a calculated one from the Alexandria database"}, "ground_state": {"method": "r²SCAN+U", "program": "dft", "energy_above_hull_meV_per_atom": 32, "magnetic_order": "antiferromagnetic"}, "notes_on_the_results": {"notes": ["The conductivity isn't settled, since in displacements as large as thermal motion's at 600 K the cubic forces are 30.4% of the harmonic ones, and we trust force constants of the lattice at rest only up to 30%. The fitted force constants give no imaginary phonon.", "Its phonons' widths are on average 14.3% of their frequencies, where we trust this perturbation theory only up to 8%. The solution itself came to 1.11 W/(m K), as a mean over directions. That and the figures below may be far off, and count as no values. In our tests, crystals that were too anharmonic mostly came out at 0.4 to 0.9 times their measured conductivities, but CuI at 4 times. The force constants were fitted to the forces in 78 randomly displaced supercells, with Born charges found by perturbation theory with PBEsol+U, on the crystal as relaxed in that, with a U of 2.8 eV on Cr.", "By direction, the solution came to 1.08 W/(m K) along a, 0.82 along b and 1.26 along c, and its principal values are 0.66, 1.27 and 1.39. The lowest lies 30° from b.", "The heat capacity is 2.86 MJ/(m³ K). In displacements as large as classical thermal motion's, the cubic forces are 30% of the harmonic ones. The strongest bonds set that figure, which says little of a loosely held atom. Over all the modes, most of which carry little heat, the phonons' widths are on average 14.3% of their frequencies. Four-phonon collisions make 24% of the scattering of those that carry the heat.", "Half of the heat is carried by phonons below 49 cm⁻¹, and nine tenths below 265, in a spectrum that reaches 568. Half is carried by free paths of over 2.7 nm, in modes that hold 1.3% of the heat capacity. Half is carried by phonons that are faster than 2.0 km/s, and half by those that live longer than 1.3 ps. These medians follow whichever modes still carry the heat, so more scattering can raise them. Those figures are of the mean over directions. In the worst one, half of the heat is carried by modes that hold 0.62% of the heat capacity, and the carriers' velocities have a median component that way of 1.3 km/s, and their lifetimes a median of 1.6 ps. In the best, those are 0.82%, 1.6 km/s and 1.3 ps.", "By frequency, in steps of 50 cm⁻¹ from zero, the shares of the heat are 52, 21, 9, 5, 3, 3, 2, 1 and 2%, with 3% above 450. By branch, counted from the lowest at each wavevector, the first 6 carry 20, 25, 24, 2, 2 and 3%, and the other 21 together 24%.", "These are the 8 modes with the largest shares of the heat on this mesh of 1,089 wavevectors, each with its number of equivalent wavevectors, its frequency, speed and lifetime, and their joint share: branch 3 at q = (1/11, 0, 0), ×2, 26 cm⁻¹, 4.0 km/s, 8.2 ps, 2.4%; branch 3 at q = (0, 1/11, 0), ×2, 20 cm⁻¹, 3.5 km/s, 9.9 ps, 2.2%; branch 2 at q = (1/11, 0, 0), ×2, 17 cm⁻¹, 3.0 km/s, 11 ps, 1.9%; branch 2 at q = (0, 0, 1/9), ×2, 16 cm⁻¹, 2.2 km/s, 18 ps, 1.7%; branch 3 at q = (0, 1/11, 1/9), ×2, 36 cm⁻¹, 4.6 km/s, 4.3 ps, 1.6%; branch 3 at q = (1/11, 0, 1/9), ×2, 33 cm⁻¹, 3.8 km/s, 5.5 ps, 1.6%; branch 3 at q = (0, 0, 1/9), ×2, 37 cm⁻¹, 4.6 km/s, 3.1 ps, 1.2%; branch 1 at q = (0, 0, 1/9), ×2, 13 cm⁻¹, 1.9 km/s, 15 ps, 1.1%. The modes nearest Γ also stand for the longer waves that the mesh misses, so their shares, and those of the lowest frequencies, depend on the mesh. The four-phonon rates are sampled at random, so the lifetime and share of a mode that is scattered mostly that way can be far off.", "It would be 18% higher without four-phonon scattering, the same with one isotope of each element, and the same by relaxation times, which treat every collision as resisting the flow. Tunnelling between modes gives 46% of it, or 0.52 W/(m K), which is left out of the shares of the heat above. Our own correction for the longest sound waves, which phono3py's mesh samples poorly, gives 6% of the conductivity. In grains of 100 nm, whose walls scatter every phonon, it is 1.06 W/(m K), or 95% as much. That includes 0.52 W/(m K) of tunnelling, which was calculated again with the walls' scattering added to the modes' widths. Of the heat in those grains, tunnelling aside, half is carried below 52 cm⁻¹ and nine tenths below 286, and the lowest three branches carry 66%. With tunnelling, the conductivity within such a grain is 1.03 W/(m K) along a, 0.79 along b and 1.21 along c. Tunnelling isn't calculated again for the mean values without four-phonon scattering and with one isotope of each element, but is held at 0.52 W/(m K).", "By the fitted force constants, the lowest optical mode at Γ is 83 cm⁻¹, moving the atoms mostly along b, with 87% of its kinetic energy on In and 13% on F (10% on F3); and the lowest mode of the waves that double the cell, at q = (0, 0, 1/2), is 41 cm⁻¹, with 67% of its kinetic energy on In and 24% on F (12% on F2). A mode can be low because its atoms are heavy, so these shares needn't show which atom is held most loosely.", "At 600 K its phonons are strongly damped. Heat then also shifts their frequencies, which is left out, and can change the value by a third or more.", "A separate calculation of its harmonic spectrum, by frozen waves, found no imaginary mode at its own wavevectors."]}, "run_times": {"this_property": ["Drawing of randomly displaced supercells: 3 s on 4 vCPUs (Intel Xeon).", "r²SCAN+U single point, 82 runs (spin-polarised): from 19 s (54 atoms, 2×2×2 k-mesh) to 80 s (90 atoms, 12 k-points) on 16 vCPUs (AMD EPYC), summing to 55 min.", "PBEsol+U single point, 4 runs (18 atoms, spin-polarised): from 9 s (24 k-points, light settings) to 15 s (40 k-points) on 4 vCPUs (AMD EPYC), summing to 48 s.", "PBEsol+U single point (18 atoms, 168 k-points, spin-polarised): 18 s on 16 vCPUs (AMD EPYC).", "PBEsol+U search for the lowest filling of the orbitals, 2 runs (18 atoms, 12 k-points, spin-polarised, light settings): 6 to 8 s each on 4 vCPUs (AMD EPYC).", "PBEsol+U relaxation (18 atoms, 40 k-points, spin-polarised, 7 steps): 16 s on 16 vCPUs (AMD EPYC).", "PBEsol+U single point with band energies, 2 runs (18 atoms, 168 k-points, spin-polarised): 18 s (bands at 29 k-points) and 29 s (bands at 155 k-points) on 16 vCPUs (AMD EPYC).", "PBEsol+U DFPT permittivity and Born charges with their ground state (18 atoms, 72 k-points, further k-points of its own for the field's response, spin-polarised): 56 s on 16 vCPUs (AMD EPYC).", "phono3py and FourPhonon, phonon Boltzmann transport with three-phonon scattering and randomly sampled four-phonon processes, after a fit of force constants to given forces (9 atoms, 1,089 three-phonon q-points): 11 min on 16 vCPUs (AMD EPYC).", "Together these used 18 vCPU-hours."]}}